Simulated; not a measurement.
{"formula": "YbCoB5O10", "space_group": "P2_1/c", "property": "orbital make-up of the electronic states", "method": {"name": "r²SCAN+U (U = 2.3 eV on Co), with Löwdin's projections of the states", "program": "our DFT code", "known_error": "In our tests on eleven compounds of Cr to Ni, VASP's U, which acts on other orbitals than our DFT code's, gave the d states 1 to 9 points more of the valence edge, in one made the lowest empty state another band's, and moved the d states' centre up by up to 0.4 eV and the anion's p down by up to 0.6 in the five where those were compared, while another choice of orbitals often changes a share by 10 to 60% of itself."}, "notes": ["Our DFT code projects the states on free atoms' orbitals, made orthogonal by Löwdin's method, and our own script averages over energy, so counts and shares are approximate.", "A shell's centre is the mean energy of the middle 80% of its filled states, over all its element's atoms, and its marks are the means around their 10% and 90% points. Its count includes its share of the bonds, so a formally empty shell has one too.", "What a shell has below the lowest energy that is counted, as in the 2s bands of N, O and F, is left out, so its count can be short.", "Energies are from the valence-band top, and states are counted down to −12 eV. A shell may have gaps between its marks, so its centre is a mean and needn't be a level. Weight in a distant band can pull a mark far out, and the centre too.", "The U lowers the filled states of the shell that it acts on and raises the empty ones, so these figures depend on its size.", "The shares of the highest filled and the lowest empty state are means over any states that are degenerate with them. Those within 0.3 eV can differ, since a flatter band nearby can outweigh that state.", "The rest of the states lies in shells that aren't named, such as most elements' outer s, or in no orbital, as between the atoms. Most metals' empty p shells aren't projected on, so their neighbours' counts and shares take in part of that weight.", "The d shell of Yb is wide enough to take in part of the neighbours' states, so its weight in the filled states can be too high.", "These states are calculated without spin–orbit coupling, which would split Yb 4f.", "The remaining notes are on the crystal's structure and ground state.", "r²SCAN binds trivalent Yb too weakly, by about 0.6 eV for each Yb atom beyond its usual error, and divalent YbCl₂ by 0.4, in our tests against measurement. It also puts Yb's filled 4f levels too high, which narrows the gap of a compound of divalent Yb or closes it.", "Beside the open 4f shell of trivalent Ce, Eu or Yb, the gap in r²SCAN+U usually opens at the 4f levels, and was 4 to 8 times too narrow in our tests on five oxides.", "r²SCAN+U can choose the wrong magnetic order, or give one to a crystal that really has none."], "caution": "The crystal's structure or ground state is in some doubt; see the notes after the results.", "values": {"filled_shells": {"Yb 5d": {"electrons_per_atom": 1.1, "centre_eV": -3.63, "lower_mark_eV": -6.7, "upper_mark_eV": -1.4}, "Yb 4f": {"electrons_per_atom": 13.1, "centre_eV": -1.72, "lower_mark_eV": -2.8, "upper_mark_eV": -0.7}, "Co 3d": {"electrons_per_atom": 7.2, "centre_eV": -2.22, "lower_mark_eV": -4.9, "upper_mark_eV": -0.1}, "B 2p": {"electrons_per_atom": 1.1, "centre_eV": -5.75, "lower_mark_eV": -8.0, "upper_mark_eV": -2.8}, "O 2p": {"electrons_per_atom": 4.9, "centre_eV": -3.61, "lower_mark_eV": -7.6, "upper_mark_eV": -1.0}}, "shares_within_0.3_eV_of_the_valence_band_top_percent": {"Co 3d": 61, "O 2p": 35, "Yb 4f": 1, "B 2p": 1, "the rest": 1}, "shares_within_0.3_eV_of_the_conduction_band_bottom_percent": {"Yb 4f": 90, "O 2p": 8, "Co 3d": 1, "the rest": 1}, "shares_of_the_highest_filled_state_percent": {"Co 3d": 60, "O 2p": 35, "Yb 4f": 2, "B 2p": 1, "the rest": 1}, "shares_of_the_lowest_empty_state_percent": {"Yb 4f": 93, "O 2p": 6, "the rest": 1}}, "structure": {"cell": {"a": 8.485, "b": 7.597, "c": 12.191, "beta": 130.05}, "sites": [["Yb", "4e", 0.058, 0.1864, 0.2462], ["Co", "4e", 0.4681, 0.5977, 0.8683], ["B", "4e", 0.0815, 0.6763, 0.5996], ["B", "4e", 0.1503, 0.604, 0.9866], ["B", "4e", 0.2816, 0.0319, 0.0577], ["B", "4e", 0.3334, 0.5709, 0.2492], ["B", "4e", 0.4736, 0.1877, 0.9097], ["O", "4e", 0.024, 0.7336, 0.973], ["O", "4e", 0.1011, 0.113, 0.9235], ["O", "4e", 0.1143, 0.559, 0.8655], ["O", "4e", 0.1828, 0.6998, 0.2212], ["O", "4e", 0.2323, 0.5321, 0.6485], ["O", "4e", 0.3034, 0.5317, 0.117], ["O", "4e", 0.3093, 0.095, 0.7965], ["O", "4e", 0.3319, 0.6229, 0.5089], ["O", "4e", 0.4178, 0.1527, 0.4283], ["O", "4e", 0.4614, 0.1471, 0.144]], "relaxed_in": "r²SCAN+U (U = 2.3 eV on Co)", "starting_structure": "a measured one from the Crystallography Open Database"}, "ground_state": {"method": "r²SCAN+U", "program": "our DFT code", "energy_above_hull_meV_per_atom": 2, "magnetic_order": "antiferromagnetic", "kind_of_order_is_decided_in_this_method": false}, "notes_on_the_results": {"notes": ["The remaining notes are on the crystal's structure and ground state.", "The magnetic order is undecided, since the lowest states are too close to rank with confidence.", "The gap depends on the order: in r²SCAN+U and on the same k-points, another state, with a net moment of 2.0 μB per formula unit, has a gap that is 0.07 eV narrower.", "The electrons with a U may settle in several states, and this is the lowest that a search found in this cell.", "The ground state's band edges weren't searched for again with spin–orbit coupling, so its gap with that may be too wide."]}, "run_times": {"this_property": ["Our DFT code, r²SCAN+U single point with density of states (68 atoms, 4×4×4 k-mesh, 336-point k-mesh for the density of states, spin-polarised): 23 min on 16 vCPUs (AMD EPYC)."]}}